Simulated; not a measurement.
{"formula": "Hf2CrZn", "space_group": "P4/mmm", "property": "magnetic ground state among collinear orders", "method": {"name": "r²SCAN", "program": "dft", "known_error": "On metals of V to Ni other than oxides and halides in our tests, it told rightly whether a magnet has a net moment or is an antiferromagnet in 82 of 96, made strong magnets' net moments 14% too large on average, and gave moments to 13 of 22 that have no magnetic order. Its competing phases and elements may have used any of our builds. Put on one zero, their energies agreed within 0.13 meV per atom in nine of ten, but about one magnetic run in fifty ended in another state."}, "notes": ["The moments are spins alone, and a site's is that within a sphere whose radius is about 0.4 of its atom's shortest bond.", "The values with spin–orbit coupling rest on a further run, with no atom moved and the spins started along c. All the others leave it out.", "Moments that are too large can reverse the polarisation's sign, as they do in iron.", "r²SCAN puts the magnetic metals Cr, Fe and Co too low in energy beside many of their compounds, so one that has been made can seem unstable, most of all where that element is among its competing phases.", "In our tests r²SCAN made most magnetic metals' net moments too large, a few by over half. A weak moment can be several times too large, and even a large one may not be real."], "caution": "Some of these results are doubtful; see the notes after them.", "structure": {"cell": {"a": 3.23, "c": 6.754}, "sites": [["Hf", "2g", 0, 0, 0.2444], ["Cr", "1c", 0.5, 0.5, 0], ["Zn", "1d", 0.5, 0.5, 0.5]], "relaxed_in": "r²SCAN", "starting_structure": "a calculated one from the Alexandria database"}, "values": {"magnetic_order": "ferromagnetic", "kind_of_order_is_decided_in_this_method": true, "net_moment_μB_per_formula_unit": 1.49, "magnetisation_T": 0.25, "site_moments_μB": {"Hf": -0.21, "Cr": 2.16}, "spin_polarisation_at_fermi_level_percent": -45, "with_spin_orbit": {"sizes_of_spin_moments_μB": {"Hf": 0.21, "Cr": 2.16}, "net_spin_moment_μB_per_formula_unit": 1.5}, "without_it_on_the_same_k_points": {"sizes_of_spin_moments_μB": {"Hf": 0.21, "Cr": 2.16}, "net_spin_moment_μB_per_formula_unit": 1.49}, "list_of_orders": [{"order": "parallel spins", "energy_meV_per_magnetic_atom": 0}, {"order": "spins opposed in none of the Cr–Cr pairs at 3.23 Å, none at 4.56 Å and half at 6.77 Å", "energy_meV_per_magnetic_atom": 12.2}, {"order": "spins opposed in none of the Cr–Cr pairs at 3.23 Å, none at 4.56 Å and all at 6.77 Å", "energy_meV_per_magnetic_atom": 20}, {"order": "spins opposed in half of the Cr–Cr pairs at 3.23 Å, half at 4.56 Å and none at 6.77 Å", "energy_meV_per_magnetic_atom": 95}, {"order": "spins opposed in all of the Cr–Cr pairs at 3.23 Å, none at 4.56 Å and none at 6.77 Å", "energy_meV_per_magnetic_atom": 188}]}, "ground_state": {"method": "r²SCAN", "program": "dft", "energy_above_hull_meV_per_atom": 91}, "notes_on_the_results": {"notes": ["By their coarse meshes of k-points, the list's energies can be several meV off.", "The polarisation is averaged over about 0.1 eV, and is negative since it favours the minority spin.", "This is the lowest state found from nine collinear starts. The list's distances and energies, per Cr, are from rougher runs with fewer k-points, on the structure relaxed from parallel spins. With the two compared states relaxed and with the full k-points, the best other state of short period (spins opposed in none of the pairs at 3.23 Å, none at 4.56 Å and all at 6.77 Å) lies 14.8 meV per Cr higher. An order that turns over less often, as with two layers up and two down, or unevenly, as with one spin in four, lies closer to parallel spins, at +11.0 meV per Cr with the full k-points, but isn't counted as the best other state. The list leaves out further states, from +134 up."]}}